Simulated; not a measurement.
{"material": "amorphous Be₀.₉Ti₀.₁O₁.₁ on monolayer WSe₂", "family": "amorphous insulators on monolayer channels", "design": {"channel": "WSe2", "host": "Be", "guest": "Ti", "share": 0.1, "nitrogen": 0}, "what": "one periodic stack of amorphous Be₀.₉Ti₀.₁O₁.₁ and monolayer WSe₂, with two interfaces", "formula": "Be72Ti8W12H8O92Se24", "method": "A stack is periodic, with one perfect trigonal prismatic sheet of 12 formula units between the two faces of a film of the insulator. The film was melted and quenched alone by the learned potential PET-MAD, with every mass set to 25 u, and four hydrogens on each face, which extra anions balance (two H₂O in an oxide). Restraints kept it within 21 Å, the anions apart, and each hydrogen on an anion near its face. That potential, with D3's dispersion, laid the sheet on the film and set the stack's height. Then r²SCAN+rVV10 relaxed its atoms for up to about eight steps at Γ, and r²SCAN at one other k-point lined up the sheet and the film's middle by the potentials at their atoms. The insulator's edges are medians over 6 cells of the glass alone, which PET-MAD quenched and r²SCAN relaxed. They are from PBE0 with 1/ε∞ of exact exchange, in one snapshot of PET-MAD's zero-point and 300 K vibrations. The sheet is cut from the 2H crystal, as r²SCAN+rVV10 relaxes that. Its edges are the free sheet's in HSE06, each moved as spin–orbit coupling moves r²SCAN's. The code is our DFT code, but for the crystal, the spin–orbit shifts and the glass's ε∞, which are VASP's.", "check_against_measurements": {"summary": "This method failed its check, against 20 barriers for holes by photoemission on MoS₂ and WS₂ of one or more layers. A change of insulator was 1.31 eV off (root mean square), where 0.5 was allowed and predicting no change gives 1.28. The values were 1.0 eV off, and the worst, one each of TiO₂ and ZnO, 2.5 eV. Three changes of channel on silica were 0.95 eV off, against 0.57. Six conduction edges by internal photoemission were from 0.4 eV too low to 1.4 eV too high. These figures are from before hydrogen was tethered to the anions in the melt. The channel's gap, which the barrier for electrons subtracts, is unchecked, as are the density, the permittivity and the bonds.", "properties": {}}, "caveats": ["The barriers rest on the dipoles of the film's faces, which the potential and the assumed amount of hydrogen set, and the standard errors leave that out. The potential feels no long-range field, and nothing keeps a film unpolarised. So a stack's barriers are for the film's middle, between faces whose own can differ by 2 eV. An insulator that is grown on a sheet may meet it quite differently, and its screening of the sheet's gap isn't included.", "A stack has a gap if r²SCAN gives it over 0.3 eV at its one k-point. The others are averaged in, and the mean is unsound if they are the majority.", "By our own rule, a cell is partly crystallised if its cations' strongest Bragg peak is over half a perfect crystal's. Glassy ones have 0.15 to 0.4 of it, and some lie between.", "The hybrid's gaps of these glasses can miss those of real films by about 2 eV either way. Silica's is 9.9 eV against a measured 8.9 (Afanas'ev and Stesmans, 2000).", "The quick quench leaves defects in some films, such as molecules of water, or silicon with under four anions."], "this_stack": {"electron_barrier_ev": 2.27, "hole_barrier_ev": 2.648, "r2scan_gap_at_one_k_point_ev": 2.281}, "mean_of_all_stacks": {"electron_barrier_ev": 1.904, "hole_barrier_ev": 3.011, "percent_with_a_gap": 100.0}, "partly_crystallised": false, "strongest_bragg_peak_of_the_cations": 0.202, "closest_pair_across_without_hydrogen": {"atoms": "Se–Be", "angstrom": 2.71}, "hydrogens_on_no_anion": 0, "oxygens_with_two_or_more_hydrogens": 1, "quench_ps": 15.0, "structure_from_learned_potential": {"lattice_angstrom": [[11.424, 0.0, 0.0], [-5.712, 9.894, 0.0], [0.0, 0.0, 23.701]], "sites_fractional": [["W", 0.1761, 0.6737, 0.0615], ["Se", 0.8453, 0.3421, 0.9906], ["Se", 0.8454, 0.3428, 0.1313], ["W", 0.3458, 0.0123, 0.0611], ["Se", 0.0121, 0.6745, 0.9901], ["Se", 0.0108, 0.6766, 0.1312], ["W", 0.179, 0.1768, 0.0605], ["Se", 0.8453, 0.8425, 0.9905], ["Se", 0.8479, 0.8443, 0.1277], ["W", 0.345, 0.5098, 0.0613], ["Se", 0.0128, 0.1774, 0.9898], ["Se", 0.0119, 0.1759, 0.1308], ["W", 0.5144, 0.8434, 0.0617], ["Se", 0.1787, 0.5094, 0.9907], ["Se", 0.1779, 0.5088, 0.1314], ["W", 0.5122, 0.3427, 0.0611], ["Se", 0.1801, 0.0107, 0.9898], ["Se", 0.1783, 0.01, 0.1307], ["W", 0.6776, 0.6744, 0.0608], ["Se", 0.3461, 0.3441, 0.9909], ["Se", 0.3451, 0.3426, 0.1311], ["W", 0.8459, 0.0119, 0.06], ["Se", 0.5118, 0.6762, 0.9911], ["Se", 0.5126, 0.676, 0.1317], ["W", 0.6787, 0.1761, 0.0611], ["Se", 0.3453, 0.8414, 0.994], ["Se", 0.345, 0.8445, 0.1304], ["W", 0.8451, 0.5089, 0.0609], ["Se", 0.5127, 0.1766, 0.9906], ["Se", 0.5123, 0.1768, 0.132], ["W", 0.0147, 0.8431, 0.0597], ["Se", 0.6785, 0.5088, 0.9906], ["Se", 0.6787, 0.5092, 0.1312], ["W", 0.0121, 0.3429, 0.0608], ["Se", 0.678, 0.0094, 0.9904], ["Se", 0.6805, 0.0105, 0.1314], ["Ti", 0.6494, 0.2335, 0.4173], ["O", 0.8332, 0.9453, 0.246], ["Ti", 0.415, 0.4331, 0.5164], ["O", 0.9284, 0.8792, 0.3912], ["Be", 0.0812, 0.8469, 0.5905], ["O", 0.6764, 0.06, 0.4301], ["Be", 0.4757, 0.9139, 0.7396], ["O", 0.5917, 0.177, 0.4973], ["Ti", 0.3489, 0.6426, 0.5814], ["O", 0.2209, 0.2571, 0.5087], ["O", 0.2064, 0.9429, 0.8089], ["Ti", 0.1385, 0.2474, 0.4393], ["Be", 0.9537, 0.6925, 0.4737], ["O", 0.8217, 0.6999, 0.4718], ["Be", 0.5417, 0.7382, 0.7718], ["O", 0.3322, 0.8956, 0.4069], ["O", 0.4767, 0.6154, 0.5444], ["O", 0.8843, 0.5919, 0.6909], ["O", 0.0331, 0.2506, 0.7448], ["Be", 0.0012, 0.6676, 0.7409], ["Be", 0.9969, 0.615, 0.5454], ["Be", 0.2385, 0.8353, 0.8265], ["Be", 0.3513, 0.223, 0.7234], ["O", 0.0223, 0.0189, 0.7964], ["O", 0.4703, 0.412, 0.3752], ["O", 0.8127, 0.2927, 0.4538], ["O", 0.8771, 0.9895, 0.7168], ["Be", 0.8714, 0.046, 0.6617], ["O", 0.2229, 0.0734, 0.7196], ["O", 0.9346, 0.0431, 0.603], ["O", 0.1926, 0.1, 0.6016], ["O", 0.0161, 0.4241, 0.6746], ["Be", 0.228, 0.6535, 0.2874], ["Be", 0.9372, 0.0114, 0.3661], ["O", 0.773, 0.9767, 0.3528], ["Be", 0.8995, 0.4471, 0.4444], ["O", 0.7362, 0.8342, 0.5669], ["Be", 0.6758, 0.6336, 0.2773], ["O", 0.6039, 0.4947, 0.6688], ["Be", 0.2635, 0.0764, 0.6537], ["Be", 0.2861, 0.6614, 0.7804], ["Be", 0.0516, 0.8616, 0.3885], ["O", 0.3289, 0.9855, 0.5092], ["O", 0.5112, 0.6, 0.7481], ["Be", 0.4483, 0.3702, 0.6559], ["Be", 0.1503, 0.2206, 0.3307], ["Be", 0.867, 0.1551, 0.5822], ["Be", 0.0062, 0.2798, 0.6826], ["Be", 0.9942, 0.5615, 0.6645], ["O", 0.3647, 0.3743, 0.5978], ["O", 0.4275, 0.7696, 0.7671], ["Be", 0.9266, 0.7181, 0.2759], ["O", 0.0378, 0.0758, 0.3137], ["O", 0.2496, 0.322, 0.2824], ["O", 0.1969, 0.7187, 0.336], ["O", 0.4759, 0.8, 0.3652], ["Be", 0.9179, 0.7606, 0.682], ["O", 0.2297, 0.2054, 0.3869], ["O", 0.7686, 0.72, 0.713], ["O", 0.0483, 0.8205, 0.7251], ["O", 0.3058, 0.7659, 0.5359], ["O", 0.9881, 0.4891, 0.3886], ["Be", 0.8804, 0.2695, 0.8177], ["O", 0.4239, 0.8144, 0.6193], ["Be", 0.7683, 0.5134, 0.3402], ["O", 0.2353, 0.5125, 0.754], ["Be", 0.4882, 0.6911, 0.3293], ["Be", 0.3648, 0.4939, 0.7351], ["Be", 0.8865, 0.848, 0.2315], ["O", 0.5696, 0.7084, 0.6447], ["Ti", 0.6125, 0.9816, 0.3576], ["O", 0.0682, 0.7725, 0.5318], ["O", 0.7577, 0.0725, 0.5363], ["Be", 0.09, 0.9742, 0.3011], ["O", 0.7653, 0.3114, 0.8113], ["O", 0.9252, 0.5465, 0.4915], ["O", 0.4392, 0.1881, 0.7745], ["Be", 0.5555, 0.2176, 0.6447], ["Be", 0.6249, 0.6885, 0.5838], ["Be", 0.5168, 0.3801, 0.3177], ["Be", 0.7038, 0.8866, 0.2856], ["Be", 0.7832, 0.8512, 0.743], ["Be", 0.6032, 0.6334, 0.6913], ["O", 0.1122, 0.2679, 0.6424], ["Be", 0.5453, 0.8287, 0.6533], ["O", 0.1639, 0.9409, 0.3461], ["Be", 0.7032, 0.9986, 0.7981], ["O", 0.7052, 0.4157, 0.3948], ["Be", 0.1023, 0.3812, 0.7769], ["Be", 0.8733, 0.8863, 0.5939], ["Be", 0.7372, 0.5574, 0.7106], ["Be", 0.0739, 0.3855, 0.5236], ["O", 0.345, 0.9261, 0.7265], ["Ti", 0.6034, 0.1973, 0.7705], ["Be", 0.8278, 0.8197, 0.4413], ["O", 0.9173, 0.6279, 0.326], ["O", 0.3694, 0.9151, 0.8691], ["Be", 0.2042, 0.8292, 0.6951], ["O", 0.8006, 0.695, 0.2403], ["Be", 0.7051, 0.5919, 0.5062], ["O", 0.2132, 0.5113, 0.536], ["Be", 0.4302, 0.1414, 0.486], ["Be", 0.7193, 0.1488, 0.4928], ["Be", 0.2404, 0.532, 0.4682], ["O", 0.6, 0.9522, 0.6915], ["O", 0.3381, 0.4715, 0.4494], ["Be", 0.2274, 0.4378, 0.3111], ["Be", 0.1723, 0.5426, 0.6906], ["O", 0.6826, 0.8537, 0.7871], ["O", 0.6429, 0.2033, 0.6961], ["O", 0.6059, 0.9487, 0.2766], ["O", 0.0, 0.5534, 0.5996], ["Be", 0.106, 0.9579, 0.7638], ["Be", 0.0557, 0.5528, 0.8217], ["O", 0.3579, 0.7414, 0.2514], ["O", 0.0628, 0.7505, 0.4231], ["Be", 0.0862, 0.1386, 0.6152], ["O", 0.1524, 0.5016, 0.2728], ["Be", 0.8072, 0.46, 0.7971], ["Be", 0.3778, 0.2353, 0.376], ["Ti", 0.2346, 0.8109, 0.4714], ["O", 0.2762, 0.5367, 0.6463], ["O", 0.2548, 0.661, 0.4398], ["Be", 0.0517, 0.4021, 0.3956], ["O", 0.6077, 0.1467, 0.3455], ["Be", 0.2601, 0.3826, 0.6438], ["O", 0.756, 0.8949, 0.4612], ["Be", 0.7982, 0.023, 0.4257], ["Be", 0.4743, 0.1171, 0.3133], ["Be", 0.0405, 0.6382, 0.3667], ["Be", 0.4548, 0.8937, 0.2694], ["O", 0.6824, 0.5874, 0.5698], ["O", 0.6158, 0.724, 0.2954], ["O", 0.8363, 0.1589, 0.6528], ["O", 0.5833, 0.035, 0.7887], ["O", 0.6883, 0.4679, 0.7683], ["O", 0.085, 0.3826, 0.4581], ["Be", 0.2668, 0.8904, 0.3424], ["Be", 0.6618, 0.4772, 0.6101], ["O", 0.3889, 0.9665, 0.2968], ["O", 0.0242, 0.4028, 0.8252], ["O", 0.4207, 0.2176, 0.6637], ["O", 0.0231, 0.8683, 0.2546], ["O", 0.6453, 0.3389, 0.6011], ["Be", 0.3909, 0.4834, 0.3886], ["Be", 0.9497, 0.0996, 0.7691], ["O", 0.2197, 0.9005, 0.6296], ["O", 0.1187, 0.3391, 0.3592], ["Be", 0.9847, 0.4144, 0.6087], ["Be", 0.6899, 0.1013, 0.6765], ["Be", 0.5642, 0.4006, 0.4212], ["O", 0.135, 0.6639, 0.7008], ["Ti", 0.3662, 0.9276, 0.582], ["O", 0.4263, 0.2427, 0.5327], ["O", 0.4671, 0.22, 0.4254], ["O", 0.948, 0.5801, 0.7971], ["O", 0.9653, 0.114, 0.4235], ["Be", 0.2919, 0.2159, 0.5627], ["Be", 0.326, 0.7545, 0.3883], ["Be", 0.3149, 0.0278, 0.7604], ["O", 0.3431, 0.3637, 0.7052], ["O", 0.5056, 0.0924, 0.5985], ["Be", 0.7401, 0.9308, 0.5218], ["O", 0.4353, 0.2255, 0.3142], ["O", 0.8422, 0.1192, 0.8123], ["O", 0.1967, 0.6828, 0.8237], ["O", 0.3624, 0.5526, 0.339], ["O", 0.9619, 0.3085, 0.5648], ["O", 0.9502, 0.8213, 0.6202], ["O", 0.6518, 0.4956, 0.2994], ["Be", 0.5596, 0.234, 0.5552], ["O", 0.5725, 0.4781, 0.4767], ["H", 0.2339, 0.2954, 0.2436], ["H", 0.3896, 0.6983, 0.2257], ["H", 0.9096, 0.0221, 0.2654], ["H", 0.0581, 0.4531, 0.2823], ["H", 0.6164, 0.478, 0.7842], ["H", 0.3795, 0.0029, 0.876], ["H", 0.0423, 0.0259, 0.8359], ["H", 0.371, 0.8758, 0.9055]]}, "structure_after_r2scan": {"lattice_angstrom": [[11.424, 0.0, 0.0], [-5.712, 9.894, 0.0], [0.0, 0.0, 23.701]], "sites_fractional": [["W", 0.283, 0.7085, 0.0522], ["Se", 0.9503, 0.3755, 0.9811], ["Se", 0.9491, 0.3752, 0.122], ["W", 0.4498, 0.0425, 0.0517], ["Se", 0.1174, 0.7095, 0.9814], ["Se", 0.1159, 0.7083, 0.1227], ["W", 0.2829, 0.2081, 0.0519], ["Se", 0.9499, 0.8754, 0.9817], ["Se", 0.9485, 0.875, 0.1215], ["W", 0.45, 0.5424, 0.0519], ["Se", 0.1166, 0.2088, 0.9813], ["Se", 0.1165, 0.2088, 0.1225], ["W", 0.6187, 0.8758, 0.0524], ["Se", 0.2832, 0.5424, 0.9814], ["Se", 0.2835, 0.5418, 0.1225], ["W", 0.6169, 0.3753, 0.0513], ["Se", 0.2828, 0.0419, 0.9813], ["Se", 0.2834, 0.0421, 0.1227], ["W", 0.7821, 0.707, 0.0517], ["Se", 0.4492, 0.3753, 0.9813], ["Se", 0.4504, 0.3753, 0.1222], ["W", 0.9493, 0.0431, 0.0518], ["Se", 0.6166, 0.7088, 0.9813], ["Se", 0.6167, 0.708, 0.1227], ["W", 0.7827, 0.2085, 0.0512], ["Se", 0.4522, 0.8748, 0.9827], ["Se", 0.4512, 0.8766, 0.1221], ["W", 0.9499, 0.5424, 0.0515], ["Se", 0.6158, 0.2081, 0.9806], ["Se", 0.6168, 0.2091, 0.122], ["W", 0.1173, 0.8755, 0.0521], ["Se", 0.7834, 0.5419, 0.9806], ["Se", 0.7829, 0.5408, 0.1221], ["W", 0.1167, 0.3754, 0.0518], ["Se", 0.7831, 0.0417, 0.9808], ["Se", 0.7837, 0.0444, 0.1223], ["Ti", 0.6277, 0.2236, 0.4169], ["O", 0.8098, 0.9291, 0.2407], ["Ti", 0.3989, 0.4277, 0.5185], ["O", 0.9115, 0.8726, 0.393], ["Be", 0.0614, 0.8358, 0.5942], ["O", 0.6486, 0.0484, 0.4296], ["Be", 0.447, 0.9054, 0.7493], ["O", 0.5732, 0.1711, 0.4996], ["Ti", 0.3298, 0.6388, 0.5835], ["O", 0.2068, 0.2556, 0.5113], ["O", 0.1763, 0.9404, 0.8146], ["Ti", 0.1194, 0.2412, 0.4416], ["Be", 0.9392, 0.6844, 0.4776], ["O", 0.8076, 0.6938, 0.475], ["Be", 0.5248, 0.7394, 0.7787], ["O", 0.3183, 0.8887, 0.4077], ["O", 0.4555, 0.61, 0.5459], ["O", 0.8597, 0.5848, 0.6954], ["O", 0.0366, 0.251, 0.7534], ["Be", 0.9731, 0.6622, 0.7455], ["Be", 0.9759, 0.5998, 0.5498], ["Be", 0.2076, 0.832, 0.8311], ["Be", 0.3279, 0.2188, 0.7271], ["O", 0.9823, 0.9993, 0.799], ["O", 0.451, 0.4053, 0.3768], ["O", 0.7915, 0.2823, 0.4528], ["O", 0.8548, 0.9962, 0.7174], ["Be", 0.8401, 0.0424, 0.6605], ["O", 0.1984, 0.0682, 0.7235], ["O", 0.9155, 0.039, 0.605], ["O", 0.1745, 0.0954, 0.604], ["O", 0.9981, 0.4108, 0.6811], ["Be", 0.2027, 0.6471, 0.2869], ["Be", 0.9183, 0.0043, 0.3675], ["O", 0.7607, 0.9795, 0.3556], ["Be", 0.8805, 0.4379, 0.4465], ["O", 0.7196, 0.8276, 0.5669], ["Be", 0.6554, 0.6223, 0.2723], ["O", 0.5847, 0.4942, 0.6715], ["Be", 0.2407, 0.0705, 0.6573], ["Be", 0.2638, 0.6562, 0.7899], ["Be", 0.0354, 0.856, 0.3917], ["O", 0.3076, 0.9796, 0.5112], ["O", 0.4917, 0.6064, 0.7492], ["Be", 0.4302, 0.3674, 0.6601], ["Be", 0.1298, 0.2126, 0.3324], ["Be", 0.8357, 0.1445, 0.5815], ["Be", 0.0245, 0.2898, 0.693], ["Be", 0.9693, 0.5541, 0.669], ["O", 0.3493, 0.3716, 0.6008], ["O", 0.4085, 0.7691, 0.7856], ["Be", 0.9085, 0.7086, 0.2773], ["O", 0.0175, 0.0677, 0.3151], ["O", 0.2255, 0.313, 0.2828], ["O", 0.1777, 0.7122, 0.3374], ["O", 0.4599, 0.7925, 0.3617], ["Be", 0.8964, 0.758, 0.6847], ["O", 0.2102, 0.1992, 0.3887], ["O", 0.7499, 0.7227, 0.7152], ["O", 0.025, 0.8147, 0.7285], ["O", 0.3092, 0.7715, 0.5352], ["O", 0.9696, 0.4827, 0.391], ["Be", 0.8546, 0.2715, 0.8198], ["O", 0.3876, 0.8014, 0.6271], ["Be", 0.7476, 0.5053, 0.3404], ["O", 0.2186, 0.5137, 0.7599], ["Be", 0.4654, 0.6798, 0.3253], ["Be", 0.3462, 0.4954, 0.7377], ["Be", 0.8746, 0.8391, 0.2317], ["O", 0.5485, 0.7077, 0.6452], ["Ti", 0.6006, 0.9754, 0.3552], ["O", 0.0534, 0.7583, 0.5374], ["O", 0.7404, 0.0631, 0.5319], ["Be", 0.0716, 0.9671, 0.3044], ["O", 0.7384, 0.3109, 0.8159], ["O", 0.9065, 0.5355, 0.4947], ["O", 0.4135, 0.1816, 0.7793], ["Be", 0.5329, 0.2122, 0.6486], ["Be", 0.6047, 0.6846, 0.5846], ["Be", 0.4967, 0.3736, 0.3188], ["Be", 0.6638, 0.862, 0.2678], ["Be", 0.7685, 0.8568, 0.7458], ["Be", 0.5848, 0.6367, 0.693], ["O", 0.0993, 0.262, 0.6466], ["Be", 0.5127, 0.8179, 0.6591], ["O", 0.148, 0.9364, 0.3494], ["Be", 0.6826, 0.9993, 0.7998], ["O", 0.683, 0.4057, 0.3941], ["Be", 0.0883, 0.3819, 0.7848], ["Be", 0.8555, 0.8827, 0.5957], ["Be", 0.714, 0.5557, 0.7144], ["Be", 0.0517, 0.3809, 0.5268], ["O", 0.3154, 0.9143, 0.7358], ["Ti", 0.5779, 0.1928, 0.775], ["Be", 0.8109, 0.8116, 0.4429], ["O", 0.8974, 0.6193, 0.3277], ["O", 0.3461, 0.9002, 0.8707], ["Be", 0.1799, 0.8219, 0.6998], ["O", 0.7859, 0.6861, 0.2383], ["Be", 0.6873, 0.5853, 0.5079], ["O", 0.1903, 0.5103, 0.539], ["Be", 0.4114, 0.1351, 0.4883], ["Be", 0.6957, 0.1378, 0.4917], ["Be", 0.2223, 0.5266, 0.4707], ["O", 0.5605, 0.9354, 0.7005], ["O", 0.321, 0.4675, 0.4516], ["Be", 0.2047, 0.4296, 0.312], ["Be", 0.1532, 0.5404, 0.6944], ["O", 0.6672, 0.8559, 0.7909], ["O", 0.6138, 0.1917, 0.7012], ["O", 0.585, 0.9398, 0.2716], ["O", 0.9695, 0.5344, 0.6049], ["Be", 0.0777, 0.9506, 0.7676], ["Be", 0.0263, 0.5502, 0.8252], ["O", 0.3288, 0.7364, 0.2492], ["O", 0.0477, 0.7457, 0.4267], ["Be", 0.066, 0.1313, 0.618], ["O", 0.13, 0.4941, 0.2736], ["Be", 0.7775, 0.4586, 0.8024], ["Be", 0.3573, 0.2271, 0.3773], ["Ti", 0.2236, 0.8067, 0.4719], ["O", 0.2567, 0.531, 0.6505], ["O", 0.2398, 0.6551, 0.4407], ["Be", 0.0321, 0.3949, 0.3982], ["O", 0.5922, 0.1403, 0.3442], ["Be", 0.2458, 0.3815, 0.6454], ["O", 0.7339, 0.8831, 0.4602], ["Be", 0.7768, 0.0152, 0.4269], ["Be", 0.4565, 0.1111, 0.3138], ["Be", 0.022, 0.6306, 0.3685], ["Be", 0.4322, 0.8867, 0.2678], ["O", 0.6571, 0.5781, 0.5712], ["O", 0.5855, 0.7083, 0.2853], ["O", 0.7762, 0.1268, 0.6447], ["O", 0.5564, 0.0307, 0.7975], ["O", 0.6615, 0.4683, 0.7724], ["O", 0.0663, 0.3771, 0.4612], ["Be", 0.249, 0.8839, 0.3434], ["Be", 0.6411, 0.4721, 0.613], ["O", 0.3705, 0.9606, 0.2977], ["O", 0.9985, 0.4019, 0.8272], ["O", 0.399, 0.2126, 0.668], ["O", 0.0067, 0.8595, 0.2583], ["O", 0.6235, 0.3323, 0.605], ["Be", 0.3712, 0.4769, 0.3903], ["Be", 0.9295, 0.0992, 0.7714], ["O", 0.1994, 0.8947, 0.634], ["O", 0.0986, 0.3322, 0.3616], ["Be", 0.9586, 0.3967, 0.6154], ["Be", 0.6445, 0.08, 0.6764], ["Be", 0.5453, 0.3929, 0.4222], ["O", 0.1102, 0.656, 0.7036], ["Ti", 0.3446, 0.9207, 0.5848], ["O", 0.4093, 0.237, 0.5353], ["O", 0.4466, 0.2107, 0.4268], ["O", 0.9185, 0.5785, 0.8021], ["O", 0.9473, 0.1074, 0.427], ["Be", 0.2754, 0.2118, 0.5654], ["Be", 0.3117, 0.7474, 0.3884], ["Be", 0.2867, 0.0223, 0.7663], ["O", 0.3269, 0.3634, 0.7096], ["O", 0.4858, 0.0828, 0.6033], ["Be", 0.721, 0.9207, 0.5207], ["O", 0.4162, 0.2186, 0.316], ["O", 0.8204, 0.1245, 0.8099], ["O", 0.1662, 0.6789, 0.827], ["O", 0.3415, 0.5433, 0.3396], ["O", 0.942, 0.2989, 0.5684], ["O", 0.931, 0.8158, 0.6226], ["O", 0.6316, 0.4889, 0.2991], ["Be", 0.5427, 0.2286, 0.5577], ["O", 0.555, 0.471, 0.4777], ["H", 0.1987, 0.2829, 0.2448], ["H", 0.3507, 0.6913, 0.2203], ["H", 0.8764, 0.0085, 0.262], ["H", 0.0347, 0.4444, 0.2817], ["H", 0.5872, 0.4752, 0.7878], ["H", 0.4053, 0.9951, 0.8627], ["H", 0.0017, 0.0042, 0.8387], ["H", 0.4002, 0.8601, 0.8581]]}, "definitions": "The barrier for holes is the channel's valence edge less the insulator's, and that for electrons is the insulator's conduction edge less the channel's. By our own rule, the glass's valence edge passes over one filled level for every 20 anions, which in oxides usually puts it 0.2 to 0.7 eV under the highest, and with nitrogen can put it further. Its conduction edge passes over up to as many empty levels that are spread over fewer than ten atoms.", "run_times": ["r²SCAN and HSE06 on the channel in our DFT code, 2 runs (3 to 12 atoms): 24 to 45 s each on 16 vCPUs (AMD EPYC, Intel Xeon).", "melt, quench and vibrations of the glass with PET-MAD, 6 runs (143 atoms): 4,485 to 5,767 s each on 4 vCPUs (AMD EPYC).", "r²SCAN relaxation of the glass in our DFT code, 6 runs (143 atoms): 129 to 551 s each on 16 vCPUs (AMD EPYC, Intel Xeon).", "levels of the glass in our DFT code, once with HSE06 and twice with dielectric-dependent PBE0, 6 runs (143 atoms): 207 to 788 s each on 16 vCPUs (AMD EPYC, Intel Xeon).", "melt and quench of the film with PET-MAD, 16 runs (180 atoms): 1,360 to 6,644 s each on 4 vCPUs (AMD EPYC, Intel Xeon).", "relaxation of the sheet on the film with PET-MAD and D3, 16 runs (216 atoms): 603 to 1,295 s each on 4 vCPUs (AMD EPYC).", "r²SCAN+rVV10 relaxation of the stack in our DFT code, 16 runs (216 atoms): 62 to 134 s each on 16 vCPUs (AMD EPYC, Intel Xeon)."]}